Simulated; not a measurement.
{"formula": "Au5SiSb", "space_group": "P4/mmm", "property": "Bader charges", "method": {"name": "r²SCAN, with Bader's analysis of the density", "program": "our DFT code", "known_error": "In our tests on over 100 crystals, our DFT code's and VASP's mean charges of an element differed by 0.01 e in the median, and by about 0.3 e at most, in perchlorates, where our DFT code's match a calculation with all the electrons."}, "notes": ["Sites are numbered by element in the order of the structure's list, and are given only where an element's atoms differ by 0.05 e or more.", "A Bader charge is not an oxidation state: in a salt it's usually smaller, and in an alloy it also counts how the atoms share the space.", "Our own script averages the atoms' charges, and gives any maximum of the density on a bond between two like atoms of a non-metal or metalloid to those atoms.", "Electrons between the atoms, as in an electride, count as an atom's unless the density has a maximum there.", "The values leave out spin–orbit coupling."], "values": {"mean_charges_e": {"Au": -0.3, "Si": 0.94, "Sb": 0.58}, "charges_of_unlike_sites_e": {"Au1": -0.21, "Au2": -0.33}, "mean_basin_volumes_Å3": {"Au": 20.2, "Si": 11.0, "Sb": 19.6}}, "structure": {"cell": {"a": 4.328, "c": 7.029}, "sites": [["Au", "1a", 0, 0, 0], ["Au", "4i", 0, 0.5, 0.2985], ["Si", "1b", 0, 0, 0.5], ["Sb", "1c", 0.5, 0.5, 0]], "relaxed_in": "r²SCAN", "starting_structure": "a calculated one from the Alexandria database"}, "ground_state": {"method": "r²SCAN", "program": "our DFT code", "energy_above_hull_meV_per_atom": 83, "magnetic_order": "none"}, "run_times": {"this_property": ["Our DFT code, r²SCAN single point with Bader charges (7 atoms, 640 k-points): 24 s on 4 vCPUs (AMD EPYC)."]}}